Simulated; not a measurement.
{"formula": "MnFeAs", "space_group": "P4/nmm", "property": "electric field gradients and quadrupole couplings", "method": {"name": "r²SCAN", "program": "dft", "known_error": "In our tests on 74 crystals, none a known magnet or with a U, 83 quadrupole couplings lay typically 10% from the measured ones, but small ones can be far off, and in four salts with nearly degenerate d orbitals Fe's Mössbauer splittings were mostly 1.6 to 3 times too large."}, "notes": ["The gradients are for atoms at rest. Vzz is the tensor's principal value of largest size. A coupling is the size of eQVzz/h, for the isotope's tabulated quadrupole moment Q (Stone, IAEA, INDC(NDS)-0833, 2021).", "The remaining notes are on the crystal's structure and ground state.", "r²SCAN puts the magnetic metals Cr, Fe and Co too low in energy beside many of their compounds, so one that has been made can seem unstable, most of all where that element is among its competing phases.", "A non-collinear magnetic order, of which none was calculated, may be lower.", "In square sheets of Fe in tetrahedra, r²SCAN gives moments that are too large, and often a gap. Real crystals with such sheets are mostly metals, with smaller moments or, as in FeSe and LiFeAs, no magnetic order.", "r²SCAN can give a metal moments that are too large, or that the real one lacks, and can choose the wrong order.", "r²SCAN's large moments on Mn made several metals' volumes over 5% too large in our tests."], "caution": "Some of these results are doubtful; see the notes after them.", "values": {"sites": {"Mn": {"Vzz_1e21_V_per_m2": -3.03, "asymmetry": 0.0, "isotope": "55Mn", "quadrupole_coupling_size_MHz": 24.2, "highest_NQR_line_MHz": 7.25}, "Fe": {"Vzz_1e21_V_per_m2": 1.06, "asymmetry": 0.52}, "As": {"Vzz_1e21_V_per_m2": -2.96, "asymmetry": 0.0, "Vzz_axis": "along c (towards a neighbouring Mn)", "isotope": "75As", "quadrupole_coupling_size_MHz": 22.3, "highest_NQR_line_MHz": 11.1}}}, "structure": {"origin_choice": 2, "cell": {"a": 3.693, "c": 6.436}, "sites": [["Mn", "2c", 0.25, 0.25, 0.3436], ["Fe", "2a", 0.75, 0.25, 0], ["As", "2c", 0.25, 0.25, 0.7325]], "relaxed_in": "r²SCAN", "starting_structure": "a calculated one from the Materials Project"}, "ground_state": {"method": "r²SCAN", "program": "dft", "energy_above_hull_meV_per_atom": 4, "magnetic_order": "ferrimagnetic", "kind_of_order_is_decided_in_this_method": false}, "notes_on_the_results": {"notes": ["By Löwdin's projections, As's p orbital along the axis of Vzz holds 1.44 electrons, and the two across it 1.41 each on average. These counts move charge from anions to cations, so they compare only between sites with like neighbours, and to about 0.03 electron. So small an imbalance says little about the gradient.", "At Mn and Fe, a coarser mesh of k-points may change the gradient by up to a quarter, or by 0.04 × 10²¹ V/m² where it is small.", "The gradients are those of the magnetic state, whose order, uneven filling of the orbitals or slight distortion can give a site a gradient or an asymmetry that the structure's symmetry forbids. Where it makes a site's atoms differ, the largest is given. Vzz runs from −2.96 to −0.62 at As and from −3.03 to −2.38 at Mn. An NQR line leaves out the hyperfine field of that order, which would split it.", "The remaining notes are on the crystal's structure and ground state.", "The magnetic order is undecided, since the lowest states are too close to rank with confidence.", "In its magnetic order, a distortion shifts atoms by up to 0.02 Å, which is averaged out in the structure that is given."]}, "run_times": {"this_property": ["r²SCAN single point with electric field gradients, 2 runs (6 atoms, spin-polarised): 36 s (2,016 k-points) and 48 s (4,356 k-points) on 16 vCPUs.", "r²SCAN single point (6 atoms, 1,024 k-points, spin-polarised): 54 s on 4 vCPUs (AMD EPYC).", "Together these used 26 vCPU-minutes."]}}